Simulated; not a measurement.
{"formula": "Y3Ni4Cu2", "space_group": "C2/m", "property": "optical response and colour of a metal", "method": {"name": "r²SCAN", "program": "dft", "known_error": "In our tests on 21 metals, its reflectance near 633 nm missed the measured one by 4 percentage points in the median, but by 19 to 28 in copper, TiN and AuAl₂, and in an earlier test by 38 in VN."}, "notes": ["The spectrum is that of independent particles, without local fields or spin–orbit coupling. The free electrons' damping isn't calculated, but taken as 0.1 eV. The transitions between bands are smeared by 0.1 eV, and their lifetimes, which would smooth peaks and dips, are left out.", "A reflectance is a flat surface's at normal incidence, and the colour is that of its mirror reflection in daylight. They and ε are means over polarisations. The film is free-standing and has that mean ε, and the sunlight is AM1.5G. The sphere is far smaller than the wavelength, and a value for a range is a mean over photon energy.", "r²SCAN puts the filled d bands of Cu too high, so any transitions from them begin too low, in a true metal by some tenths of an eV.", "The lowest plasmon is taken as the first energy at which ε₁ rises through zero with an ε₂ under 2, or under 5 if that zero is sharp. The strongest peak of energy loss can lie far higher. Over 8 eV ε₁ often grazes zero, so the plasmon can be many eV wide, and another zero could have counted. Its energy hasn't been tested against measurement."], "values": {"unscreened_plasma_energy_of_free_electrons_eV": 3.19, "least_unscreened_plasma_energy_over_polarisations_eV": 2.38, "polarisation_of_plasmon_and_onset": "in the direction in which the crystal conducts best", "lowest_plasmon_eV": 12.77, "interband_onset_eV": null, "reflectance_percent": {"450 nm": 55, "550 nm": 58, "633 nm": 59, "650 nm": 59}, "permittivity_at_633_nm": {"ε1": -3.7, "ε2": 19}, "interband_ε2": {"0.5 eV": 82, "0.75 eV": 50, "1 eV": 34, "1.25 eV": 30, "1.5 eV": 26, "2 eV": 19, "3 eV": 12, "5 eV": 5.8}, "plasmonic_quality_−ε1/ε2_at_633_nm": 0.2, "colour_CIELAB": {"L*": 80, "a*": 0, "b*": 2, "C*": 2}, "sunlight_absorbed_by_an_opaque_piece_percent": 39, "daylight_through_a_10_nm_film_percent": 25, "width_of_hyperbolic_range_eV": 0.0, "absorption_of_a_small_sphere_in_water_um2_per_um3": {"400 to 700 nm": 17, "700 to 1350 nm": 5.0}, "mean_interband_ε2_from_800_to_2500_nm": 41}, "structure": {"cell": {"a": 9.49, "b": 4.085, "c": 8.002, "beta": 100.94}, "sites": [["Y", "2a", 0, 0, 0], ["Y", "4i", 0.3797, 0, 0.6258], ["Ni", "4i", 0.0879, 0, 0.6338], ["Ni", "4i", 0.2676, 0, 0.9199], ["Cu", "4i", 0.3095, 0, 0.229]], "relaxed_in": "r²SCAN", "starting_structure": "a calculated one from the Alexandria database"}, "ground_state": {"method": "r²SCAN", "program": "dft", "energy_above_hull_meV_per_atom": 15, "magnetic_order": "none"}, "notes_on_the_results": {"notes": ["The free electrons' plasma energy is 3.19 eV (3.9 along b, 3.1 along c and 2.4 perpendicular to the bc plane). The plasmon is given for light polarised in the direction in which the crystal conducts best. With the transitions between bands, the lowest plasmon lies at 12.77 eV, where that polarisation's ε₁ rises through zero and ε₂, with the free electrons' part, is 1.0.", "For light polarised in the direction in which the crystal conducts best, the ε₂ of the transitions between bands is already over 1 at 0.3 eV, the lowest energy that is looked at, so no onset is given. A clear window, in which it stays under 1 just above the plasmon, is looked for only where the plasmon lies under 5 eV.", "At 633 nm, by axis, ε is −11 + 20i at 28° from c, −7.6 + 16i along b and 7.4 + 21i at 17° from a. Depending on the polarisation, the reflectance runs from 50 to 66%, a contrast of 16 points.", "The absorption of a small sphere of it in water has no strong, clear peak between 0.5 and 5 eV, but rises to 93 μm² per μm³ by 5 eV. The sphere's plasmon needs ε₁ near −3.5 and a small ε₂.", "From 0.81 eV to 2.73 eV, ε₁ is negative for one polarisation and positive for another, and that is the widest of several such stretches. But to count as hyperbolic it has to be larger in size than ε₂ in both, and no such range is 0.05 eV wide. Within that stretch it comes nearest at 1.76 eV, where ε is −13 + 26i at 26° from c and 8.3 + 18i at 15° from a."]}, "run_times": {"this_property": ["r²SCAN single point with independent-particle optics (9 atoms, 450 k-points, 225-point k-mesh for the optics, 154 bands, k·p interpolation between the k-points): 1.8 min on 16 vCPUs (Intel Xeon)."]}}